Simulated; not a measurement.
{"formula": "Cs2K3NaI6", "space_group": "C2/m", "property": "Bader charges", "method": {"name": "r²SCAN+rVV10, with Bader's analysis of the density", "program": "our DFT code", "known_error": "In our tests on over 100 crystals, our DFT code's and VASP's mean charges of an element differed by 0.01 e in the median, and by about 0.3 e at most, in perchlorates, where our DFT code's match a calculation with all the electrons."}, "notes": ["A Bader charge is not an oxidation state: in a salt it's usually smaller, and in an alloy it also counts how the atoms share the space.", "Our own script averages the atoms' charges, and gives any maximum of the density on a bond between two like atoms of a non-metal or metalloid to those atoms.", "The values leave out spin–orbit coupling.", "The remaining notes are on the crystal's structure and ground state.", "The gap of a halide in r²SCAN+rVV10 is typically 25 to 35% too narrow, by our tests.", "With spin–orbit coupling a gap in r²SCAN+rVV10 is usually too narrow, so it needn't be nearer the real one than the gap without."], "structure": {"cell": {"a": 8.838, "b": 15.215, "c": 8.694, "beta": 109.76}, "sites": [["Cs", "4g", 0, 0.1654, 0], ["K", "2c", 0, 0, 0.5], ["K", "4h", 0, 0.3268, 0.5], ["Na", "2b", 0, 0.5, 0], ["I", "4i", 0.2877, 0, 0.2549], ["I", "8j", 0.2399, 0.3468, 0.2604]], "relaxed_in": "r²SCAN+rVV10", "starting_structure": "a calculated one from the Alexandria database"}, "values": {"mean_charges_e": {"Cs": 0.8, "K": 0.83, "Na": 0.89, "I": -0.83}, "mean_basin_volumes_Å3": {"Cs": 40.4, "K": 23.7, "Na": 11.9, "I": 63.3}}, "ground_state": {"method": "r²SCAN+rVV10", "program": "our DFT code", "energy_above_hull_meV_per_atom": 44, "magnetic_order": "none"}, "run_times": {"this_property": ["Our DFT code, r²SCAN+rVV10 single point with Bader charges (12 atoms, 80 k-points): 16 s on 16 vCPUs (Intel Xeon)."]}}